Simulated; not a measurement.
{"formula": "K2Ni2CrSe4", "space_group": "C2/m", "property": "plasma frequency and Fermi velocity", "method": {"name": "r²SCAN", "program": "The DFT code and BoltzTraP2 26.3.1", "known_error": "In our tests on 28 metals, its plasma frequencies missed the measured ones by 13% in the median and were mostly too high, most of all in the magnets Fe and FeSn, at 1.7 and 2.6 times the measured."}, "notes": ["BoltzTraP2 interpolated the bands from 1130 irreducible k-points. The sums over the Fermi surface are at 300 K, without spin–orbit coupling. The plasma frequency is Drude's, unscreened. All electrons are taken to have one mean free path λ, which isn't calculated. Correlations that make electrons heavier are left out.", "These are the figures of the magnetic order that is given, and can change much with that order.", "The remaining notes are on the crystal's structure and ground state.", "r²SCAN can give a metal moments that are too large, or that the real one lacks, and can choose the wrong order."], "caution": "Some of these results are doubtful; see the notes after them.", "values": {"plasma_frequency_eV": 1.78, "rms_fermi_velocity_1e5_m_per_s": 3.24, "resistivity_times_mean_free_path_1e-16_ohm_m2": 56.0, "lowest_plasma_frequency_eV": 0.09, "highest_plasma_frequency_eV": 2.26, "resistivity_times_mean_free_path_along_best_axis_1e-16_ohm_m2": 29.9, "resistivity_times_mean_free_path_along_worst_axis_1e-16_ohm_m2": null}, "structure": {"cell": {"a": 14.701, "b": 3.79, "c": 7.677, "beta": 110.58}, "sites": [["K", "4i", 0.1287, 0, 0.5542], ["Ni", "4i", 0.3072, 0, 0.0105], ["Cr", "2a", 0, 0, 0], ["Se", "4i", 0.1903, 0, 0.1781], ["Se", "4i", 0.4764, 0, 0.2076]], "relaxed_in": "r²SCAN", "starting_structure": "a calculated one from the Alexandria database"}, "ground_state": {"method": "r²SCAN", "program": "dft", "energy_above_hull_meV_per_atom": 43, "magnetic_order": "antiferromagnetic"}, "notes_on_the_results": {"notes": ["The plasma frequency is 2.26 eV along b, 2.11 along a and 0.09 normal to the ab plane, with a root mean square of 1.78. On their own k-mesh, these sums have 0.26 states per eV and atom at the Fermi level.", "The resistivity times λ is 29.9 × 10⁻¹⁶ Ω m² along b, 49.6 along a and 18000 normal to the ab plane, with a harmonic mean of 56.0. A product of over 999 isn't given as a value, since it is only rough, and the k-mesh's noise can make it far too low.", "A plasma frequency under 0.2 eV may be mostly the k-mesh's noise."]}, "run_times": {"this_property": ["r²SCAN single point with band energies, 9 runs (18 atoms, 324 k-points, spin-polarised): from 69 s (bands at 377 k-points) to 5.0 min (bands at 320 k-points) on 16 vCPUs, summing to 30 min.", "BoltzTraP2, band interpolation and Boltzmann transport, 4 runs (18 atoms): from 3 s (12 bands, 64 irreducible k-points) to 9 s (14 bands, 1,130 irreducible k-points) on 4 vCPUs (AMD EPYC), summing to 21 s.", "Together these used 7.9 vCPU-hours."]}}